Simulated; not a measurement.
{"series": "A molecule breaks one of a surface atom's bonds (the proton's relay: none; the surface: Si(100)-(2×1), with one OH and one H on each dimer, and every OH on the same side of the row; the site: 1; the bond: to OH; the atom's end groups: (OH); the atom's bonds to the solid: 3)", "what_changes": "the etchant", "about": "These values are gathered from the members' own records, and the series may have further members that aren't given here. A pair of members is compared in the methods that have both. The methods disagree on it if two put it in opposite orders, each by more than any stated margin, and it's otherwise too close to tell if one is within that margin. Signs are counted likewise. A percentage is null where the mean size is within the margin. Agreement between methods doesn't show that they're right.", "quantities": [{"quantity": "the barrier from the lowest earlier minimum on the surface to the saddle, in eV", "methods_and_checks": ["Plane-wave PAW DFT on slabs in the DFT code, with no zero-point terms. A learned potential proposed the structures, r²SCAN+rVV10 converged them, and any other method is a single point on those. Where 17 saddles from the same search were set against experiments, mostly for small molecules on silicon and metals, r²SCAN+rVV10's energy from the gas was off by 0.38 eV on average (70% of their mean size), and too low in 16. Against seven measured activation energies of eliminations from silanes, halodisilanes and germanes in the gas, r²SCAN+rVV10 with zero-point terms was off by 0.18 eV on average (8%), and missed our mark on the changes between like reactions (0.28 eV off, or about 100% of their mean size). On those molecules ωB97M-V (7%) and CCSD(T) (5%) met our marks. The highest step of one atom's removal didn't predict the measured activation energies of eight whole etches of Si and SiO₂, and missed our mark. Three of those, all by halogens or their atoms, had a stage for which no path to a stable product was found, and the other five were off by 0.8 eV on average (about 80%). RPBE has no dispersion term, so can put a state that dispersion binds, as it does a large adsorbed molecule, far too high. The methods' agreement is therefore also counted without it. A value “on a cluster” is a hybrid's on the slab, corrected to the named method on a cluster that is cut from it, and so isn't independent of that hybrid's."], "members": [{"member": "HBr", "note": "Its own record lists a doubt. Its path starts with one bond already parted, for which no saddle was located. In its adsorbed complex a proton is shared or has passed to a base.", "r²SCAN+rVV10": 0.49, "CCSD(T) on a cluster": 0.49, "HSE06-D3(BJ)": 0.47, "rev-vdW-DF2": 0.43, "RPBE": 0.67, "ωB97M-V": 0.46}, {"member": "HCl", "r²SCAN+rVV10": 0.59, "CCSD(T) on a cluster": 0.65, "HSE06-D3(BJ)": 0.58, "rev-vdW-DF2": 0.53, "RPBE": 0.71, "ωB97M-V": 0.53}, {"member": "HF", "r²SCAN+rVV10": 0.86, "CCSD(T) on a cluster": 1.02, "HSE06-D3(BJ)": 0.97, "rev-vdW-DF2": 0.81, "RPBE": 1.01, "ωB97M-V": 0.88}], "agreement": {"margin": 0.03, "all methods but CCSD(T) on a cluster and RPBE": {"on_each_member's_sign": {"agree": 3, "disagree": 0}, "on_each_pair's_order": {"agree": 3, "disagree": 0}}, "all methods": {"on_each_member's_sign": {"agree": 3, "disagree": 0}, "on_each_pair's_order": {"agree": 3, "disagree": 0}}, "HSE06-D3(BJ) against r²SCAN+rVV10": {"on_each_member's_sign": {"agree": 3, "disagree": 0}, "on_each_pair's_order": {"agree": 3, "disagree": 0}, "mean_difference": 0.0267, "mean_absolute_difference_as_percent_of_the_mean_size": 7.2, "mean_absolute_difference_in_changes_between_members_as_percent_of_their_mean_size": 35.1}, "rev-vdW-DF2 against r²SCAN+rVV10": {"on_each_member's_sign": {"agree": 3, "disagree": 0}, "on_each_pair's_order": {"agree": 3, "disagree": 0}, "mean_difference": -0.0567, "mean_absolute_difference_as_percent_of_the_mean_size": 8.8, "mean_absolute_difference_in_changes_between_members_as_percent_of_their_mean_size": 2.7}, "ωB97M-V against r²SCAN+rVV10": {"on_each_member's_sign": {"agree": 3, "disagree": 0}, "on_each_pair's_order": {"agree": 3, "disagree": 0}, "mean_difference": -0.0233, "mean_absolute_difference_as_percent_of_the_mean_size": 5.7, "mean_absolute_difference_in_changes_between_members_as_percent_of_their_mean_size": 21.6}, "CCSD(T) on a cluster against r²SCAN+rVV10": {"on_each_member's_sign": {"agree": 3, "disagree": 0}, "on_each_pair's_order": {"agree": 3, "disagree": 0}, "mean_difference": 0.0733, "mean_absolute_difference_as_percent_of_the_mean_size": 11.3, "mean_absolute_difference_in_changes_between_members_as_percent_of_their_mean_size": 43.2}, "RPBE against r²SCAN+rVV10": {"on_each_member's_sign": {"agree": 3, "disagree": 0}, "on_each_pair's_order": {"agree": 3, "disagree": 0}, "mean_difference": 0.15, "mean_absolute_difference_as_percent_of_the_mean_size": 23.2, "mean_absolute_difference_in_changes_between_members_as_percent_of_their_mean_size": 16.2}}}, {"quantity": "the largest rise on the whole way from the reactants to the products, any desorption included, in eV", "methods_and_checks": ["Plane-wave PAW DFT on slabs in the DFT code, with no zero-point terms. A learned potential proposed the structures, r²SCAN+rVV10 converged them, and any other method is a single point on those. Where 17 saddles from the same search were set against experiments, mostly for small molecules on silicon and metals, r²SCAN+rVV10's energy from the gas was off by 0.38 eV on average (70% of their mean size), and too low in 16. Against seven measured activation energies of eliminations from silanes, halodisilanes and germanes in the gas, r²SCAN+rVV10 with zero-point terms was off by 0.18 eV on average (8%), and missed our mark on the changes between like reactions (0.28 eV off, or about 100% of their mean size). On those molecules ωB97M-V (7%) and CCSD(T) (5%) met our marks. The highest step of one atom's removal didn't predict the measured activation energies of eight whole etches of Si and SiO₂, and missed our mark. Three of those, all by halogens or their atoms, had a stage for which no path to a stable product was found, and the other five were off by 0.8 eV on average (about 80%). RPBE has no dispersion term, so can put a state that dispersion binds, as it does a large adsorbed molecule, far too high. The methods' agreement is therefore also counted without it. A value “on a cluster” is a hybrid's on the slab, corrected to the named method on a cluster that is cut from it, and so isn't independent of that hybrid's."], "members": [{"member": "HBr", "note": "Its own record lists a doubt. Its path starts with one bond already parted, for which no saddle was located. In its adsorbed complex a proton is shared or has passed to a base.", "r²SCAN+rVV10": 0.49, "CCSD(T) on a cluster": 0.49, "HSE06-D3(BJ)": 0.47, "rev-vdW-DF2": 0.43, "RPBE": 0.67, "ωB97M-V": 0.46}, {"member": "HCl", "r²SCAN+rVV10": 0.59, "CCSD(T) on a cluster": 0.65, "HSE06-D3(BJ)": 0.58, "rev-vdW-DF2": 0.53, "RPBE": 0.71, "ωB97M-V": 0.53}, {"member": "HF", "r²SCAN+rVV10": 0.86, "CCSD(T) on a cluster": 1.02, "HSE06-D3(BJ)": 0.97, "rev-vdW-DF2": 0.81, "RPBE": 1.01, "ωB97M-V": 0.88}], "agreement": {"margin": 0.03, "all methods but CCSD(T) on a cluster and RPBE": {"on_each_member's_sign": {"agree": 3, "disagree": 0}, "on_each_pair's_order": {"agree": 3, "disagree": 0}}, "all methods": {"on_each_member's_sign": {"agree": 3, "disagree": 0}, "on_each_pair's_order": {"agree": 3, "disagree": 0}}, "HSE06-D3(BJ) against r²SCAN+rVV10": {"on_each_member's_sign": {"agree": 3, "disagree": 0}, "on_each_pair's_order": {"agree": 3, "disagree": 0}, "mean_difference": 0.0267, "mean_absolute_difference_as_percent_of_the_mean_size": 7.2, "mean_absolute_difference_in_changes_between_members_as_percent_of_their_mean_size": 35.1}, "rev-vdW-DF2 against r²SCAN+rVV10": {"on_each_member's_sign": {"agree": 3, "disagree": 0}, "on_each_pair's_order": {"agree": 3, "disagree": 0}, "mean_difference": -0.0567, "mean_absolute_difference_as_percent_of_the_mean_size": 8.8, "mean_absolute_difference_in_changes_between_members_as_percent_of_their_mean_size": 2.7}, "ωB97M-V against r²SCAN+rVV10": {"on_each_member's_sign": {"agree": 3, "disagree": 0}, "on_each_pair's_order": {"agree": 3, "disagree": 0}, "mean_difference": -0.0233, "mean_absolute_difference_as_percent_of_the_mean_size": 5.7, "mean_absolute_difference_in_changes_between_members_as_percent_of_their_mean_size": 21.6}, "CCSD(T) on a cluster against r²SCAN+rVV10": {"on_each_member's_sign": {"agree": 3, "disagree": 0}, "on_each_pair's_order": {"agree": 3, "disagree": 0}, "mean_difference": 0.0733, "mean_absolute_difference_as_percent_of_the_mean_size": 11.3, "mean_absolute_difference_in_changes_between_members_as_percent_of_their_mean_size": 43.2}, "RPBE against r²SCAN+rVV10": {"on_each_member's_sign": {"agree": 3, "disagree": 0}, "on_each_pair's_order": {"agree": 3, "disagree": 0}, "mean_difference": 0.15, "mean_absolute_difference_as_percent_of_the_mean_size": 23.2, "mean_absolute_difference_in_changes_between_members_as_percent_of_their_mean_size": 16.2}}}, {"quantity": "the saddle's energy from the gas, in eV", "methods_and_checks": ["Plane-wave PAW DFT on slabs in the DFT code, with no zero-point terms. A learned potential proposed the structures, r²SCAN+rVV10 converged them, and any other method is a single point on those. Where 17 saddles from the same search were set against experiments, mostly for small molecules on silicon and metals, r²SCAN+rVV10's energy from the gas was off by 0.38 eV on average (70% of their mean size), and too low in 16. Against seven measured activation energies of eliminations from silanes, halodisilanes and germanes in the gas, r²SCAN+rVV10 with zero-point terms was off by 0.18 eV on average (8%), and missed our mark on the changes between like reactions (0.28 eV off, or about 100% of their mean size). On those molecules ωB97M-V (7%) and CCSD(T) (5%) met our marks. The highest step of one atom's removal didn't predict the measured activation energies of eight whole etches of Si and SiO₂, and missed our mark. Three of those, all by halogens or their atoms, had a stage for which no path to a stable product was found, and the other five were off by 0.8 eV on average (about 80%). RPBE has no dispersion term, so can put a state that dispersion binds, as it does a large adsorbed molecule, far too high. The methods' agreement is therefore also counted without it. A value “on a cluster” is a hybrid's on the slab, corrected to the named method on a cluster that is cut from it, and so isn't independent of that hybrid's."], "members": [{"member": "HBr", "note": "Its own record lists a doubt. Its path starts with one bond already parted, for which no saddle was located. In its adsorbed complex a proton is shared or has passed to a base.", "r²SCAN+rVV10": -0.03, "CCSD(T) on a cluster": 0.13, "HSE06-D3(BJ)": -0.1, "rev-vdW-DF2": -0.07, "RPBE": 0.59, "ωB97M-V": 0.02}, {"member": "HCl", "r²SCAN+rVV10": 0.06, "CCSD(T) on a cluster": 0.23, "HSE06-D3(BJ)": 0.06, "rev-vdW-DF2": 0.02, "RPBE": 0.55, "ωB97M-V": 0.1}, {"member": "HF", "r²SCAN+rVV10": 0.13, "CCSD(T) on a cluster": 0.38, "HSE06-D3(BJ)": 0.28, "rev-vdW-DF2": 0.1, "RPBE": 0.57, "ωB97M-V": 0.22}], "agreement": {"margin": 0.03, "all methods but CCSD(T) on a cluster and RPBE": {"on_each_member's_sign": {"agree": 1, "disagree": 0, "too_close_to_tell": 2}, "on_each_pair's_order": {"agree": 3, "disagree": 0}}, "all methods": {"on_each_member's_sign": {"agree": 1, "disagree": 1, "too_close_to_tell": 1}, "on_each_pair's_order": {"agree": 0, "disagree": 1, "too_close_to_tell": 2}}, "HSE06-D3(BJ) against r²SCAN+rVV10": {"on_each_member's_sign": {"agree": 2, "disagree": 0, "too_close_to_tell": 1}, "on_each_pair's_order": {"agree": 3, "disagree": 0}, "mean_difference": 0.0267, "mean_absolute_difference_as_percent_of_the_mean_size": 100.0, "mean_absolute_difference_in_changes_between_members_as_percent_of_their_mean_size": 137.5}, "rev-vdW-DF2 against r²SCAN+rVV10": {"on_each_member's_sign": {"agree": 1, "disagree": 0, "too_close_to_tell": 2}, "on_each_pair's_order": {"agree": 3, "disagree": 0}, "mean_difference": -0.0367, "mean_absolute_difference_as_percent_of_the_mean_size": 50.0, "mean_absolute_difference_in_changes_between_members_as_percent_of_their_mean_size": 6.3}, "ωB97M-V against r²SCAN+rVV10": {"on_each_member's_sign": {"agree": 2, "disagree": 0, "too_close_to_tell": 1}, "on_each_pair's_order": {"agree": 3, "disagree": 0}, "mean_difference": 0.06, "mean_absolute_difference_as_percent_of_the_mean_size": 81.8, "mean_absolute_difference_in_changes_between_members_as_percent_of_their_mean_size": 31.2}, "CCSD(T) on a cluster against r²SCAN+rVV10": {"on_each_member's_sign": {"agree": 2, "disagree": 0, "too_close_to_tell": 1}, "on_each_pair's_order": {"agree": 3, "disagree": 0}, "mean_difference": 0.193, "mean_absolute_difference_as_percent_of_the_mean_size": 263.6, "mean_absolute_difference_in_changes_between_members_as_percent_of_their_mean_size": 56.2}, "RPBE against r²SCAN+rVV10": {"on_each_member's_sign": {"agree": 2, "disagree": 0, "too_close_to_tell": 1}, "on_each_pair's_order": {"agree": 0, "disagree": 1, "too_close_to_tell": 2}, "mean_difference": 0.517, "mean_absolute_difference_as_percent_of_the_mean_size": 704.5, "mean_absolute_difference_in_changes_between_members_as_percent_of_their_mean_size": 112.5}}}, {"quantity": "the adsorption energy, in eV", "methods_and_checks": ["Plane-wave PAW DFT on slabs in the DFT code, with no zero-point terms. A learned potential proposed the structures, r²SCAN+rVV10 converged them, and any other method is a single point on those. Where 17 saddles from the same search were set against experiments, mostly for small molecules on silicon and metals, r²SCAN+rVV10's energy from the gas was off by 0.38 eV on average (70% of their mean size), and too low in 16. Against seven measured activation energies of eliminations from silanes, halodisilanes and germanes in the gas, r²SCAN+rVV10 with zero-point terms was off by 0.18 eV on average (8%), and missed our mark on the changes between like reactions (0.28 eV off, or about 100% of their mean size). On those molecules ωB97M-V (7%) and CCSD(T) (5%) met our marks. The highest step of one atom's removal didn't predict the measured activation energies of eight whole etches of Si and SiO₂, and missed our mark. Three of those, all by halogens or their atoms, had a stage for which no path to a stable product was found, and the other five were off by 0.8 eV on average (about 80%). RPBE has no dispersion term, so can put a state that dispersion binds, as it does a large adsorbed molecule, far too high. The methods' agreement is therefore also counted without it. A value “on a cluster” is a hybrid's on the slab, corrected to the named method on a cluster that is cut from it, and so isn't independent of that hybrid's."], "members": [{"member": "HBr", "note": "Its own record lists a doubt. Its path starts with one bond already parted, for which no saddle was located. In its adsorbed complex a proton is shared or has passed to a base.", "r²SCAN+rVV10": -0.53, "CCSD(T) on a cluster": -0.37, "HSE06-D3(BJ)": -0.57, "rev-vdW-DF2": -0.5, "RPBE": 0.12, "ωB97M-V": -0.44}, {"member": "HCl", "r²SCAN+rVV10": -0.52, "CCSD(T) on a cluster": -0.42, "HSE06-D3(BJ)": -0.52, "rev-vdW-DF2": -0.51, "RPBE": -0.15, "ωB97M-V": -0.44}, {"member": "HF", "r²SCAN+rVV10": -0.73, "CCSD(T) on a cluster": -0.64, "HSE06-D3(BJ)": -0.69, "rev-vdW-DF2": -0.7, "RPBE": -0.44, "ωB97M-V": -0.66}], "agreement": {"margin": 0.03, "all methods but CCSD(T) on a cluster and RPBE": {"on_each_member's_sign": {"agree": 3, "disagree": 0}, "on_each_pair's_order": {"agree": 2, "disagree": 0, "too_close_to_tell": 1}}, "all methods": {"on_each_member's_sign": {"agree": 2, "disagree": 1}, "on_each_pair's_order": {"agree": 2, "disagree": 1}}, "HSE06-D3(BJ) against r²SCAN+rVV10": {"on_each_member's_sign": {"agree": 3, "disagree": 0}, "on_each_pair's_order": {"agree": 2, "disagree": 0, "too_close_to_tell": 1}, "mean_difference": 0.0, "mean_absolute_difference_as_percent_of_the_mean_size": 4.5, "mean_absolute_difference_in_changes_between_members_as_percent_of_their_mean_size": 38.1}, "rev-vdW-DF2 against r²SCAN+rVV10": {"on_each_member's_sign": {"agree": 3, "disagree": 0}, "on_each_pair's_order": {"agree": 2, "disagree": 0, "too_close_to_tell": 1}, "mean_difference": 0.0233, "mean_absolute_difference_as_percent_of_the_mean_size": 3.9, "mean_absolute_difference_in_changes_between_members_as_percent_of_their_mean_size": 9.5}, "ωB97M-V against r²SCAN+rVV10": {"on_each_member's_sign": {"agree": 3, "disagree": 0}, "on_each_pair's_order": {"agree": 2, "disagree": 0, "too_close_to_tell": 1}, "mean_difference": 0.08, "mean_absolute_difference_as_percent_of_the_mean_size": 13.5, "mean_absolute_difference_in_changes_between_members_as_percent_of_their_mean_size": 9.5}, "CCSD(T) on a cluster against r²SCAN+rVV10": {"on_each_member's_sign": {"agree": 3, "disagree": 0}, "on_each_pair's_order": {"agree": 2, "disagree": 0, "too_close_to_tell": 1}, "mean_difference": 0.117, "mean_absolute_difference_as_percent_of_the_mean_size": 19.7, "mean_absolute_difference_in_changes_between_members_as_percent_of_their_mean_size": 33.3}, "RPBE against r²SCAN+rVV10": {"on_each_member's_sign": {"agree": 2, "disagree": 1}, "on_each_pair's_order": {"agree": 2, "disagree": 0, "too_close_to_tell": 1}, "mean_difference": 0.437, "mean_absolute_difference_as_percent_of_the_mean_size": 73.6, "mean_absolute_difference_in_changes_between_members_as_percent_of_their_mean_size": 171.4}}}, {"quantity": "the reaction energy, in eV", "methods_and_checks": ["Plane-wave PAW DFT on slabs in the DFT code, with no zero-point terms. A learned potential proposed the structures, r²SCAN+rVV10 converged them, and any other method is a single point on those. Where 17 saddles from the same search were set against experiments, mostly for small molecules on silicon and metals, r²SCAN+rVV10's energy from the gas was off by 0.38 eV on average (70% of their mean size), and too low in 16. Against seven measured activation energies of eliminations from silanes, halodisilanes and germanes in the gas, r²SCAN+rVV10 with zero-point terms was off by 0.18 eV on average (8%), and missed our mark on the changes between like reactions (0.28 eV off, or about 100% of their mean size). On those molecules ωB97M-V (7%) and CCSD(T) (5%) met our marks. The highest step of one atom's removal didn't predict the measured activation energies of eight whole etches of Si and SiO₂, and missed our mark. Three of those, all by halogens or their atoms, had a stage for which no path to a stable product was found, and the other five were off by 0.8 eV on average (about 80%). RPBE has no dispersion term, so can put a state that dispersion binds, as it does a large adsorbed molecule, far too high. The methods' agreement is therefore also counted without it. A value “on a cluster” is a hybrid's on the slab, corrected to the named method on a cluster that is cut from it, and so isn't independent of that hybrid's."], "members": [{"member": "HBr", "note": "Its own record lists a doubt. In its adsorbed complex a proton is shared or has passed to a base.", "r²SCAN+rVV10": -0.28, "CCSD(T) on a cluster": -0.29, "HSE06-D3(BJ)": -0.43, "rev-vdW-DF2": -0.3, "RPBE": -0.24, "ωB97M-V": -0.29}, {"member": "HCl", "r²SCAN+rVV10": -0.19, "CCSD(T) on a cluster": -0.19, "HSE06-D3(BJ)": -0.29, "rev-vdW-DF2": -0.21, "RPBE": -0.2, "ωB97M-V": -0.21}, {"member": "HF", "r²SCAN+rVV10": -0.35, "CCSD(T) on a cluster": -0.31, "HSE06-D3(BJ)": -0.3, "rev-vdW-DF2": -0.33, "RPBE": -0.39, "ωB97M-V": -0.33}], "agreement": {"margin": 0.03, "all methods but CCSD(T) on a cluster and RPBE": {"on_each_member's_sign": {"agree": 3, "disagree": 0}, "on_each_pair's_order": {"agree": 1, "disagree": 1, "too_close_to_tell": 1}}, "all methods": {"on_each_member's_sign": {"agree": 3, "disagree": 0}, "on_each_pair's_order": {"agree": 1, "disagree": 1, "too_close_to_tell": 1}}, "HSE06-D3(BJ) against r²SCAN+rVV10": {"on_each_member's_sign": {"agree": 3, "disagree": 0}, "on_each_pair's_order": {"agree": 1, "disagree": 1, "too_close_to_tell": 1}, "mean_difference": -0.0667, "mean_absolute_difference_as_percent_of_the_mean_size": 36.6, "mean_absolute_difference_in_changes_between_members_as_percent_of_their_mean_size": 125.0}, "rev-vdW-DF2 against r²SCAN+rVV10": {"on_each_member's_sign": {"agree": 3, "disagree": 0}, "on_each_pair's_order": {"agree": 2, "disagree": 0, "too_close_to_tell": 1}, "mean_difference": -0.00667, "mean_absolute_difference_as_percent_of_the_mean_size": 7.3, "mean_absolute_difference_in_changes_between_members_as_percent_of_their_mean_size": 25.0}, "ωB97M-V against r²SCAN+rVV10": {"on_each_member's_sign": {"agree": 3, "disagree": 0}, "on_each_pair's_order": {"agree": 3, "disagree": 0}, "mean_difference": -0.00333, "mean_absolute_difference_as_percent_of_the_mean_size": 6.1, "mean_absolute_difference_in_changes_between_members_as_percent_of_their_mean_size": 25.0}, "CCSD(T) on a cluster against r²SCAN+rVV10": {"on_each_member's_sign": {"agree": 3, "disagree": 0}, "on_each_pair's_order": {"agree": 2, "disagree": 0, "too_close_to_tell": 1}, "mean_difference": 0.01, "mean_absolute_difference_as_percent_of_the_mean_size": 6.1, "mean_absolute_difference_in_changes_between_members_as_percent_of_their_mean_size": 31.2}, "RPBE against r²SCAN+rVV10": {"on_each_member's_sign": {"agree": 3, "disagree": 0}, "on_each_pair's_order": {"agree": 3, "disagree": 0}, "mean_difference": -0.00333, "mean_absolute_difference_as_percent_of_the_mean_size": 11.0, "mean_absolute_difference_in_changes_between_members_as_percent_of_their_mean_size": 50.0}}}]}